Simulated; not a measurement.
{"material": "amorphous Zr₀.₉Sn₀.₁O₂ on 4H-SiC", "family": "amorphous insulators on GaN and silicon carbide", "design": {"channel": "4H-SiC", "host": "Zr", "guest": "Sn", "share": 0.1, "nitrogen": 0}, "what": "one periodic stack of amorphous Zr₀.₉Sn₀.₁O₂ and 4H-SiC(0001), with two interfaces", "formula": "Sn3Zr28C120H24O74Si120", "method": "Quenched from the melt with the learned potential PET-MAD, and partly relaxed in r²SCAN with the channel's inner planes held. The barriers use this stack's line-up, HSE06 edges for the channel, and dielectric-dependent PBE0 edges for the vibrating glass. The channel is two mirrored halves, whose backs are capped with hydrogen and face each other across a gap.", "check_against_measurements": {"summary": "Barriers for holes were compared with 18 photoemission values from three groups, mostly of simple oxides on GaN. A change of insulator within one group's values was 0.63 eV off, against 1.03 eV for predicting no change, but among the metal oxides alone it was hardly better than predicting no change. Barriers for electrons failed the same check (1.6 eV off, no better than no change), and oxynitrides, the interface's own dipole and the other properties are unchecked.", "properties": {"barrier for holes": {"bar": "missed, with an error in a change of 0.63 eV, where 0.5 was allowed and predicting no change gives 1.03", "least_change_taken_as_resolved": "0.65 eV"}}, "failed": {"barrier for electrons": "an error in a change of 1.63 eV, against a bar of 0.50 and 1.60 for predicting no change"}}, "known_limit": "Against 12 measured cases on GaN and SiC, ten of this method's conduction edges were within about 0.8 eV, as often high as low. MgO's was about 3 eV too low, and that of an oxide of Al and Ti 1.5 eV too high. So a change in the barrier for electrons between insulators was no better than predicting none.", "caveats": ["By our own rule, a cell is partly crystallised if its cations' strongest Bragg peak is over half a perfect crystal's. Glassy ones have 0.15 to 0.4 of it, and some lie between.", "The hybrid's gaps of these glasses can miss those of real films by about 2 eV either way. Silica's is 9.9 eV against a measured 8.9 (Afanas'ev and Stesmans, 2000), and MgO's barriers on GaN are 2.3 eV for holes and 0.1 for electrons, against a measured 1.2 and 2.8 (Supardan and colleagues, 2019)."], "quench_ps": 13.8, "partly_crystallised": false, "strongest_bragg_peak_of_the_cations": 0.361, "barriers_ev": {"electrons": -0.121, "holes": 2.136}, "r2scan_gap_at_one_k_point_ev": 0.074, "largest_force_left_ev_angstrom": 1.265, "structure_from_learned_potential": {"lattice_angstrom": [[9.228, 5.328, 0.0], [-9.228, 5.328, 0.0], [0.0, 0.0, 43.621]], "sites_fractional": [["Si", 0.9956, 0.4966, 0.6297], ["Si", 0.1629, 0.8303, 0.6307], ["Si", 0.9949, 0.9999, 0.6297], ["Si", 0.166, 0.3317, 0.6271], ["Si", 0.3315, 0.6623, 0.6295], ["Si", 0.332, 0.167, 0.6284], ["Si", 0.5003, 0.4981, 0.6291], ["Si", 0.6623, 0.8304, 0.6282], ["Si", 0.4964, 0.9945, 0.6299], ["Si", 0.6626, 0.3317, 0.6282], ["Si", 0.833, 0.6656, 0.6294], ["Si", 0.8313, 0.1659, 0.6264], ["C", 0.1642, 0.6639, 0.6151], ["C", 0.3307, 0.9973, 0.6152], ["C", 0.1633, 0.1633, 0.6138], ["C", 0.3345, 0.4988, 0.6136], ["C", 0.4966, 0.8298, 0.6138], ["C", 0.4987, 0.333, 0.6132], ["C", 0.6664, 0.6655, 0.6143], ["C", 0.829, 0.9972, 0.6134], ["C", 0.6621, 0.1642, 0.6139], ["C", 0.831, 0.4988, 0.6141], ["C", 0.9982, 0.8333, 0.6149], ["C", 0.9991, 0.3334, 0.6131], ["Si", 0.1662, 0.6662, 0.5716], ["Si", 0.3327, 0.9991, 0.5715], ["Si", 0.1658, 0.1656, 0.5708], ["Si", 0.334, 0.5001, 0.5708], ["Si", 0.4992, 0.8327, 0.5709], ["Si", 0.4998, 0.3336, 0.5706], ["Si", 0.6667, 0.6663, 0.571], ["Si", 0.8326, 0.9992, 0.5706], ["Si", 0.6652, 0.166, 0.5708], ["Si", 0.8331, 0.5, 0.571], ["Si", 0.9998, 0.8334, 0.5714], ["Si", 0.0, 0.334, 0.5705], ["C", 0.1667, 0.5, 0.5562], ["C", 0.3333, 0.8333, 0.5562], ["C", 0.1667, 1.0, 0.5562], ["C", 0.3333, 0.3333, 0.5562], ["C", 0.5, 0.6667, 0.5562], ["C", 0.5, 0.1667, 0.5562], ["C", 0.6667, 0.5, 0.5562], ["C", 0.8333, 0.8333, 0.5562], ["C", 0.6667, 1.0, 0.5562], ["C", 0.8333, 0.3333, 0.5562], ["C", 0.0, 0.6667, 0.5562], ["C", 0.0, 0.1667, 0.5562], ["Si", 0.1667, 0.5, 0.5128], ["Si", 0.3333, 0.8333, 0.5128], ["Si", 0.1667, 1.0, 0.5128], ["Si", 0.3333, 0.3333, 0.5128], ["Si", 0.5, 0.6667, 0.5128], ["Si", 0.5, 0.1667, 0.5128], ["Si", 0.6667, 0.5, 0.5128], ["Si", 0.8333, 0.8333, 0.5128], ["Si", 0.6667, 1.0, 0.5128], ["Si", 0.8333, 0.3333, 0.5128], ["Si", 0.0, 0.6667, 0.5128], ["Si", 0.0, 0.1667, 0.5128], ["C", 0.1667, 0.6667, 0.4983], ["C", 0.3333, 0.0, 0.4983], ["C", 0.1667, 0.1667, 0.4983], ["C", 0.3333, 0.5, 0.4983], ["C", 0.5, 0.8333, 0.4983], ["C", 0.5, 0.3333, 0.4983], ["C", 0.6667, 0.6667, 0.4983], ["C", 0.8333, 0.0, 0.4983], ["C", 0.6667, 0.1667, 0.4983], ["C", 0.8333, 0.5, 0.4983], ["C", 0.0, 0.8333, 0.4983], ["C", 0.0, 0.3333, 0.4983], ["Si", 0.1667, 0.6667, 0.4551], ["Si", 0.3333, 0.0, 0.4551], ["Si", 0.1667, 0.1667, 0.4551], ["Si", 0.3333, 0.5, 0.4551], ["Si", 0.5, 0.8333, 0.4551], ["Si", 0.5, 0.3333, 0.4551], ["Si", 0.6667, 0.6667, 0.4551], ["Si", 0.8333, 0.0, 0.4551], ["Si", 0.6667, 0.1667, 0.4551], ["Si", 0.8333, 0.5, 0.4551], ["Si", 0.0, 0.8333, 0.4551], ["Si", 0.0, 0.3333, 0.4551], ["C", 1.0, 0.5, 0.4408], ["C", 0.1667, 0.8333, 0.4408], ["C", 0.0, 0.0, 0.4408], ["C", 0.1667, 0.3333, 0.4408], ["C", 0.3333, 0.6667, 0.4408], ["C", 0.3333, 0.1667, 0.4408], ["C", 0.5, 0.5, 0.4408], ["C", 0.6667, 0.8333, 0.4408], ["C", 0.5, 1.0, 0.4408], ["C", 0.6667, 0.3333, 0.4408], ["C", 0.8333, 0.6667, 0.4408], ["C", 0.8333, 0.1667, 0.4408], ["Si", 1.0, 0.5, 0.3974], ["Si", 0.1667, 0.8333, 0.3974], ["Si", 0.0, 0.0, 0.3974], ["Si", 0.1667, 0.3333, 0.3974], ["Si", 0.3333, 0.6667, 0.3974], ["Si", 0.3333, 0.1667, 0.3974], ["Si", 0.5, 0.5, 0.3974], ["Si", 0.6667, 0.8333, 0.3974], ["Si", 0.5, 1.0, 0.3974], ["Si", 0.6667, 0.3333, 0.3974], ["Si", 0.8333, 0.6667, 0.3974], ["Si", 0.8333, 0.1667, 0.3974], ["C", 0.1667, 0.6667, 0.3829], ["C", 0.3333, 0.0, 0.3829], ["C", 0.1667, 0.1667, 0.3829], ["C", 0.3333, 0.5, 0.3829], ["C", 0.5, 0.8333, 0.3829], ["C", 0.5, 0.3333, 0.3829], ["C", 0.6667, 0.6667, 0.3829], ["C", 0.8333, 0.0, 0.3829], ["C", 0.6667, 0.1667, 0.3829], ["C", 0.8333, 0.5, 0.3829], ["C", 0.0, 0.8333, 0.3829], ["C", 0.0, 0.3333, 0.3829], ["H", 0.1667, 0.6667, 0.3584], ["H", 0.3333, 0.0, 0.3584], ["H", 0.1667, 0.1667, 0.3584], ["H", 0.3333, 0.5, 0.3584], ["H", 0.5, 0.8333, 0.3584], ["H", 0.5, 0.3333, 0.3584], ["H", 0.6667, 0.6667, 0.3584], ["H", 0.8333, 0.0, 0.3584], ["H", 0.6667, 0.1667, 0.3584], ["H", 0.8333, 0.5, 0.3584], ["H", 0.0, 0.8333, 0.3584], ["H", 0.0, 0.3333, 0.3584], ["Si", 0.0011, 0.5041, 0.9978], ["Si", 0.1708, 0.8385, 0.9997], ["Si", 0.0043, 0.0044, 0.0007], ["Si", 0.172, 0.3386, 0.0007], ["Si", 0.3356, 0.6704, 0.0], ["Si", 0.3371, 0.1715, 0.9993], ["Si", 0.5028, 0.5028, 0.0002], ["Si", 0.671, 0.8382, 0.0005], ["Si", 0.5084, 0.0048, 0.998], ["Si", 0.667, 0.3362, 0.9988], ["Si", 0.837, 0.672, 0.0015], ["Si", 0.8387, 0.1707, 0.9998], ["C", 0.1675, 0.6692, 0.0137], ["C", 0.3399, 0.0047, 0.0133], ["C", 0.1707, 0.1711, 0.0148], ["C", 0.3371, 0.5041, 0.015], ["C", 0.5034, 0.837, 0.0141], ["C", 0.5021, 0.3366, 0.0145], ["C", 0.6686, 0.6703, 0.0145], ["C", 0.8365, 0.0038, 0.0148], ["C", 0.6717, 0.1713, 0.0137], ["C", 0.835, 0.5025, 0.0139], ["C", 0.0039, 0.8375, 0.0153], ["C", 0.0035, 0.3383, 0.0137], ["Si", 0.1663, 0.6668, 0.0571], ["Si", 0.3349, 0.0009, 0.057], ["Si", 0.1676, 0.1675, 0.0577], ["Si", 0.334, 0.5005, 0.0578], ["Si", 0.5005, 0.8342, 0.0574], ["Si", 0.5002, 0.3336, 0.0575], ["Si", 0.6667, 0.6672, 0.0578], ["Si", 0.8337, 0.0007, 0.0578], ["Si", 0.6673, 0.1674, 0.0571], ["Si", 0.8337, 0.5, 0.0573], ["Si", 0.0009, 0.8341, 0.0579], ["Si", 0.0004, 0.3344, 0.0573], ["C", 0.1667, 0.5, 0.072], ["C", 0.3333, 0.8333, 0.072], ["C", 0.1667, 1.0, 0.072], ["C", 0.3333, 0.3333, 0.072], ["C", 0.5, 0.6667, 0.072], ["C", 0.5, 0.1667, 0.072], ["C", 0.6667, 0.5, 0.072], ["C", 0.8333, 0.8333, 0.072], ["C", 0.6667, 1.0, 0.072], ["C", 0.8333, 0.3333, 0.072], ["C", 0.0, 0.6667, 0.072], ["C", 0.0, 0.1667, 0.072], ["Si", 0.1667, 0.5, 0.1154], ["Si", 0.3333, 0.8333, 0.1154], ["Si", 0.1667, 1.0, 0.1154], ["Si", 0.3333, 0.3333, 0.1154], ["Si", 0.5, 0.6667, 0.1154], ["Si", 0.5, 0.1667, 0.1154], ["Si", 0.6667, 0.5, 0.1154], ["Si", 0.8333, 0.8333, 0.1154], ["Si", 0.6667, 1.0, 0.1154], ["Si", 0.8333, 0.3333, 0.1154], ["Si", 0.0, 0.6667, 0.1154], ["Si", 0.0, 0.1667, 0.1154], ["C", 0.1667, 0.6667, 0.1299], ["C", 0.3333, 0.0, 0.1299], ["C", 0.1667, 0.1667, 0.1299], ["C", 0.3333, 0.5, 0.1299], ["C", 0.5, 0.8333, 0.1299], ["C", 0.5, 0.3333, 0.1299], ["C", 0.6667, 0.6667, 0.1299], ["C", 0.8333, 0.0, 0.1299], ["C", 0.6667, 0.1667, 0.1299], ["C", 0.8333, 0.5, 0.1299], ["C", 0.0, 0.8333, 0.1299], ["C", 0.0, 0.3333, 0.1299], ["Si", 0.1667, 0.6667, 0.1732], ["Si", 0.3333, 0.0, 0.1732], ["Si", 0.1667, 0.1667, 0.1732], ["Si", 0.3333, 0.5, 0.1732], ["Si", 0.5, 0.8333, 0.1732], ["Si", 0.5, 0.3333, 0.1732], ["Si", 0.6667, 0.6667, 0.1732], ["Si", 0.8333, 0.0, 0.1732], ["Si", 0.6667, 0.1667, 0.1732], ["Si", 0.8333, 0.5, 0.1732], ["Si", 0.0, 0.8333, 0.1732], ["Si", 0.0, 0.3333, 0.1732], ["C", 1.0, 0.5, 0.1875], ["C", 0.1667, 0.8333, 0.1875], ["C", 0.0, 0.0, 0.1875], ["C", 0.1667, 0.3333, 0.1875], ["C", 0.3333, 0.6667, 0.1875], ["C", 0.3333, 0.1667, 0.1875], ["C", 0.5, 0.5, 0.1875], ["C", 0.6667, 0.8333, 0.1875], ["C", 0.5, 1.0, 0.1875], ["C", 0.6667, 0.3333, 0.1875], ["C", 0.8333, 0.6667, 0.1875], ["C", 0.8333, 0.1667, 0.1875], ["Si", 1.0, 0.5, 0.2309], ["Si", 0.1667, 0.8333, 0.2309], ["Si", 0.0, 0.0, 0.2309], ["Si", 0.1667, 0.3333, 0.2309], ["Si", 0.3333, 0.6667, 0.2309], ["Si", 0.3333, 0.1667, 0.2309], ["Si", 0.5, 0.5, 0.2309], ["Si", 0.6667, 0.8333, 0.2309], ["Si", 0.5, 1.0, 0.2309], ["Si", 0.6667, 0.3333, 0.2309], ["Si", 0.8333, 0.6667, 0.2309], ["Si", 0.8333, 0.1667, 0.2309], ["C", 0.1667, 0.6667, 0.2453], ["C", 0.3333, 0.0, 0.2453], ["C", 0.1667, 0.1667, 0.2453], ["C", 0.3333, 0.5, 0.2453], ["C", 0.5, 0.8333, 0.2453], ["C", 0.5, 0.3333, 0.2453], ["C", 0.6667, 0.6667, 0.2453], ["C", 0.8333, 0.0, 0.2453], ["C", 0.6667, 0.1667, 0.2453], ["C", 0.8333, 0.5, 0.2453], ["C", 0.0, 0.8333, 0.2453], ["C", 0.0, 0.3333, 0.2453], ["H", 0.1667, 0.6667, 0.2699], ["H", 0.3333, 0.0, 0.2699], ["H", 0.1667, 0.1667, 0.2699], ["H", 0.3333, 0.5, 0.2699], ["H", 0.5, 0.8333, 0.2699], ["H", 0.5, 0.3333, 0.2699], ["H", 0.6667, 0.6667, 0.2699], ["H", 0.8333, 0.0, 0.2699], ["H", 0.6667, 0.1667, 0.2699], ["H", 0.8333, 0.5, 0.2699], ["H", 0.0, 0.8333, 0.2699], ["H", 0.0, 0.3333, 0.2699], ["O", 0.9917, 0.2953, 0.7116], ["O", 0.546, 0.9409, 0.8945], ["O", 0.6541, 0.7005, 0.7777], ["Zr", 0.0208, 0.6962, 0.7032], ["O", 0.3195, 0.073, 0.8397], ["O", 0.8337, 0.6662, 0.6673], ["O", 0.3074, 0.3662, 0.7245], ["O", 0.1687, 0.8488, 0.9627], ["O", 0.8701, 0.7434, 0.7254], ["O", 0.0155, 0.0531, 0.7335], ["O", 0.8624, 0.2626, 0.8266], ["Zr", 0.2371, 0.7073, 0.7564], ["O", 0.2149, 0.7851, 0.7998], ["O", 0.4466, 0.6562, 0.7208], ["Zr", 0.1416, 0.9217, 0.8145], ["O", 0.8379, 0.1816, 0.9021], ["Sn", 0.8569, 0.4857, 0.7683], ["Zr", 0.9622, 0.0312, 0.8685], ["O", 0.3454, 0.1862, 0.6648], ["O", 0.8109, 0.0236, 0.7825], ["O", 0.2272, 0.3327, 0.7812], ["O", 0.0486, 0.4847, 0.7764], ["Zr", 0.4146, 0.0142, 0.8745], ["O", 0.709, 0.534, 0.9158], ["Zr", 0.5387, 0.8727, 0.7014], ["Zr", 0.6923, 0.6813, 0.699], ["O", 0.909, 0.7487, 0.7972], ["O", 0.8811, 0.4921, 0.722], ["O", 0.3546, 0.636, 0.7833], ["Zr", 0.68, 0.0097, 0.9298], ["O", 0.9908, 0.5037, 0.9601], ["O", 0.1738, 0.4375, 0.9055], ["Zr", 0.4903, 0.2466, 0.8173], ["O", 0.9239, 0.4833, 0.8896], ["O", 0.336, 0.1748, 0.9618], ["Zr", 0.3129, 0.7023, 0.8289], ["O", 0.0673, 0.0196, 0.7872], ["O", 0.4231, 0.8927, 0.7383], ["Zr", 0.7736, 0.3197, 0.8651], ["O", 0.5325, 0.6851, 0.9129], ["Sn", 0.7186, 0.7157, 0.932], ["O", 0.5864, 0.1326, 0.8437], ["Zr", 0.9217, 0.5912, 0.9254], ["O", 0.3358, 0.6635, 0.9631], ["O", 0.5324, 0.4234, 0.7878], ["O", 0.0294, 0.9091, 0.8517], ["Zr", 0.8054, 0.3078, 0.6968], ["O", 0.1211, 0.7972, 0.7422], ["O", 0.9775, 0.0072, 0.6665], ["O", 0.3354, 0.6519, 0.6666], ["O", 0.0131, 0.0115, 0.9638], ["O", 0.8324, 0.1714, 0.6632], ["Zr", 0.1452, 0.9842, 0.9335], ["O", 0.8376, 0.6786, 0.9641], ["O", 0.1471, 0.8178, 0.6676], ["Zr", 0.2862, 0.3948, 0.8646], ["O", 0.6168, 0.2714, 0.7222], ["O", 0.5153, 0.4998, 0.6668], ["O", 0.778, 0.9904, 0.8486], ["O", 0.3432, 0.1418, 0.7248], ["Zr", 0.507, 0.3043, 0.9271], ["Zr", 0.4532, 0.5339, 0.7605], ["Zr", 0.862, 0.8776, 0.7642], ["O", 0.1788, 0.3495, 0.9629], ["O", 0.9789, 0.488, 0.667], ["O", 0.5261, 0.8588, 0.8275], ["O", 0.3457, 0.1125, 0.7817], ["O", 0.6958, 0.6929, 0.8502], ["O", 0.4052, 0.6184, 0.8599], ["Zr", 0.488, 0.1011, 0.7481], ["O", 0.4208, 0.3583, 0.843], ["Sn", 0.694, 0.0572, 0.8133], ["Zr", 0.6034, 0.7972, 0.8681], ["O", 0.5871, 0.5081, 0.7253], ["O", 0.537, 0.0078, 0.9611], ["Zr", 0.209, 0.1675, 0.7546], ["O", 0.5028, 0.505, 0.9623], ["O", 0.3321, 0.0789, 0.9086], ["O", 0.6552, 0.8225, 0.666], ["O", 0.6146, 0.16, 0.7855], ["Zr", 0.0618, 0.3369, 0.8053], ["Zr", 0.8973, 0.0788, 0.7006], ["O", 0.4954, 0.9743, 0.6668], ["O", 0.9957, 0.7977, 0.9136], ["Zr", 0.2249, 0.4751, 0.6983], ["Zr", 0.0208, 0.2623, 0.9275], ["O", 0.0966, 0.2196, 0.8462], ["O", 0.7835, 0.8972, 0.9048], ["O", 0.1722, 0.3384, 0.6638], ["O", 0.6581, 0.3295, 0.6659], ["O", 0.08, 0.1286, 0.9087], ["O", 0.6996, 0.0862, 0.7133], ["O", 0.6041, 0.2437, 0.8962], ["O", 0.8491, 0.1668, 0.9619], ["Zr", 0.4759, 0.3194, 0.6978], ["Zr", 0.7094, 0.6011, 0.8132], ["O", 0.1615, 0.6082, 0.7162], ["O", 0.3869, 0.3819, 0.9066], ["O", 0.7301, 0.8729, 0.721], ["O", 0.1682, 0.4829, 0.8354], ["O", 0.2754, 0.8135, 0.8615], ["Zr", 0.3525, 0.5291, 0.9334], ["O", 0.6521, 0.333, 0.9619], ["O", 0.7058, 0.4188, 0.8348], ["O", 0.6837, 0.8472, 0.9625]]}, "structure_after_r2scan": {"lattice_angstrom": [[9.228, 5.328, 0.0], [-9.228, 5.328, 0.0], [0.0, 0.0, 43.621]], "sites_fractional": [["Si", 0.9978, 0.5004, 0.6299], ["Si", 0.166, 0.8337, 0.6292], ["Si", 0.9997, 0.0021, 0.629], ["Si", 0.1659, 0.3335, 0.628], ["Si", 0.3367, 0.6686, 0.6291], ["Si", 0.3351, 0.1713, 0.6291], ["Si", 0.5008, 0.4999, 0.6293], ["Si", 0.6671, 0.8348, 0.6275], ["Si", 0.4979, 0.9973, 0.6287], ["Si", 0.6652, 0.3326, 0.6289], ["Si", 0.8341, 0.6678, 0.6286], ["Si", 0.8335, 0.1677, 0.627], ["C", 0.1669, 0.6657, 0.6152], ["C", 0.3323, 0.0011, 0.6149], ["C", 0.1663, 0.1668, 0.6142], ["C", 0.3345, 0.5003, 0.6144], ["C", 0.5002, 0.8329, 0.6134], ["C", 0.5017, 0.3355, 0.6139], ["C", 0.6664, 0.6667, 0.6146], ["C", 0.8326, 0.0003, 0.6135], ["C", 0.6646, 0.1662, 0.6143], ["C", 0.8319, 0.4998, 0.6145], ["C", 0.9993, 0.8343, 0.6143], ["C", 0.9997, 0.3353, 0.6139], ["Si", 0.1669, 0.6664, 0.5714], ["Si", 0.3332, 0.0005, 0.5713], ["Si", 0.1669, 0.1667, 0.571], ["Si", 0.3341, 0.5004, 0.571], ["Si", 0.5001, 0.8334, 0.5706], ["Si", 0.5008, 0.3343, 0.5708], ["Si", 0.6666, 0.6665, 0.5709], ["Si", 0.8335, 0.0002, 0.5705], ["Si", 0.6662, 0.1668, 0.5709], ["Si", 0.8333, 0.5001, 0.571], ["Si", 0.0002, 0.8339, 0.571], ["Si", 0.0005, 0.3345, 0.5708], ["C", 0.1667, 0.5, 0.5562], ["C", 0.3333, 0.8333, 0.5562], ["C", 0.1667, 1.0, 0.5562], ["C", 0.3333, 0.3333, 0.5562], ["C", 0.5, 0.6667, 0.5562], ["C", 0.5, 0.1667, 0.5562], ["C", 0.6667, 0.5, 0.5562], ["C", 0.8333, 0.8333, 0.5562], ["C", 0.6667, 1.0, 0.5562], ["C", 0.8333, 0.3333, 0.5562], ["C", 0.0, 0.6667, 0.5562], ["C", 0.0, 0.1667, 0.5562], ["Si", 0.1667, 0.5, 0.5128], ["Si", 0.3333, 0.8333, 0.5128], ["Si", 0.1667, 1.0, 0.5128], ["Si", 0.3333, 0.3333, 0.5128], ["Si", 0.5, 0.6667, 0.5128], ["Si", 0.5, 0.1667, 0.5128], ["Si", 0.6667, 0.5, 0.5128], ["Si", 0.8333, 0.8333, 0.5128], ["Si", 0.6667, 1.0, 0.5128], ["Si", 0.8333, 0.3333, 0.5128], ["Si", 0.0, 0.6667, 0.5128], ["Si", 0.0, 0.1667, 0.5128], ["C", 0.1667, 0.6667, 0.4983], ["C", 0.3333, 0.0, 0.4983], ["C", 0.1667, 0.1667, 0.4983], ["C", 0.3333, 0.5, 0.4983], ["C", 0.5, 0.8333, 0.4983], ["C", 0.5, 0.3333, 0.4983], ["C", 0.6667, 0.6667, 0.4983], ["C", 0.8333, 0.0, 0.4983], ["C", 0.6667, 0.1667, 0.4983], ["C", 0.8333, 0.5, 0.4983], ["C", 0.0, 0.8333, 0.4983], ["C", 0.0, 0.3333, 0.4983], ["Si", 0.1667, 0.6667, 0.4551], ["Si", 0.3333, 0.0, 0.4551], ["Si", 0.1667, 0.1667, 0.4551], ["Si", 0.3333, 0.5, 0.4551], ["Si", 0.5, 0.8333, 0.4551], ["Si", 0.5, 0.3333, 0.4551], ["Si", 0.6667, 0.6667, 0.4551], ["Si", 0.8333, 0.0, 0.4551], ["Si", 0.6667, 0.1667, 0.4551], ["Si", 0.8333, 0.5, 0.4551], ["Si", 0.0, 0.8333, 0.4551], ["Si", 0.0, 0.3333, 0.4551], ["C", 1.0, 0.5, 0.4408], ["C", 0.1667, 0.8333, 0.4408], ["C", 0.0, 0.0, 0.4408], ["C", 0.1667, 0.3333, 0.4408], ["C", 0.3333, 0.6667, 0.4408], ["C", 0.3333, 0.1667, 0.4408], ["C", 0.5, 0.5, 0.4408], ["C", 0.6667, 0.8333, 0.4408], ["C", 0.5, 1.0, 0.4408], ["C", 0.6667, 0.3333, 0.4408], ["C", 0.8333, 0.6667, 0.4408], ["C", 0.8333, 0.1667, 0.4408], ["Si", 1.0, 0.5, 0.3974], ["Si", 0.1667, 0.8333, 0.3974], ["Si", 0.0, 0.0, 0.3974], ["Si", 0.1667, 0.3333, 0.3974], ["Si", 0.3333, 0.6667, 0.3974], ["Si", 0.3333, 0.1667, 0.3974], ["Si", 0.5, 0.5, 0.3974], ["Si", 0.6667, 0.8333, 0.3974], ["Si", 0.5, 1.0, 0.3974], ["Si", 0.6667, 0.3333, 0.3974], ["Si", 0.8333, 0.6667, 0.3974], ["Si", 0.8333, 0.1667, 0.3974], ["C", 0.1667, 0.6667, 0.3829], ["C", 0.3333, 0.0, 0.3829], ["C", 0.1667, 0.1667, 0.3829], ["C", 0.3333, 0.5, 0.3829], ["C", 0.5, 0.8333, 0.3829], ["C", 0.5, 0.3333, 0.3829], ["C", 0.6667, 0.6667, 0.3829], ["C", 0.8333, 0.0, 0.3829], ["C", 0.6667, 0.1667, 0.3829], ["C", 0.8333, 0.5, 0.3829], ["C", 0.0, 0.8333, 0.3829], ["C", 0.0, 0.3333, 0.3829], ["H", 0.1667, 0.6667, 0.3584], ["H", 0.3333, 0.0, 0.3584], ["H", 0.1667, 0.1667, 0.3584], ["H", 0.3333, 0.5, 0.3584], ["H", 0.5, 0.8333, 0.3584], ["H", 0.5, 0.3333, 0.3584], ["H", 0.6667, 0.6667, 0.3584], ["H", 0.8333, 0.0, 0.3584], ["H", 0.6667, 0.1667, 0.3584], ["H", 0.8333, 0.5, 0.3584], ["H", 0.0, 0.8333, 0.3584], ["H", 0.0, 0.3333, 0.3584], ["Si", 0.9984, 0.5037, 0.9982], ["Si", 0.1682, 0.8346, 0.0003], ["Si", 0.0025, 0.0039, 0.9992], ["Si", 0.1673, 0.3337, 0.0011], ["Si", 0.3308, 0.6644, 0.9989], ["Si", 0.3357, 0.1674, 0.9987], ["Si", 0.4997, 0.5005, 0.0005], ["Si", 0.6658, 0.8368, 0.9998], ["Si", 0.5022, 0.0024, 0.9993], ["Si", 0.6663, 0.3357, 0.0002], ["Si", 0.8339, 0.6702, 0.0009], ["Si", 0.8336, 0.1672, 0.9996], ["C", 0.166, 0.6667, 0.0138], ["C", 0.3355, 0.0018, 0.014], ["C", 0.1687, 0.1674, 0.0142], ["C", 0.3334, 0.5, 0.0148], ["C", 0.4981, 0.8332, 0.0137], ["C", 0.4989, 0.3339, 0.0145], ["C", 0.6659, 0.6691, 0.014], ["C", 0.8342, 0.0011, 0.014], ["C", 0.6683, 0.1688, 0.0141], ["C", 0.8331, 0.5024, 0.0143], ["C", 0.0009, 0.8363, 0.0142], ["C", 0.9995, 0.3356, 0.0133], ["Si", 0.1666, 0.6665, 0.0572], ["Si", 0.3342, 0.0007, 0.0573], ["Si", 0.1675, 0.1666, 0.0575], ["Si", 0.3335, 0.5, 0.0577], ["Si", 0.4994, 0.8333, 0.0572], ["Si", 0.4993, 0.3331, 0.0576], ["Si", 0.6665, 0.6673, 0.0576], ["Si", 0.8336, 0.0001, 0.0574], ["Si", 0.6672, 0.1671, 0.0574], ["Si", 0.8337, 0.5006, 0.0574], ["Si", 0.0003, 0.8343, 0.0575], ["Si", 0.9997, 0.3341, 0.0571], ["C", 0.1667, 0.5, 0.072], ["C", 0.3333, 0.8333, 0.072], ["C", 0.1667, 1.0, 0.072], ["C", 0.3333, 0.3333, 0.072], ["C", 0.5, 0.6667, 0.072], ["C", 0.5, 0.1667, 0.072], ["C", 0.6667, 0.5, 0.072], ["C", 0.8333, 0.8333, 0.072], ["C", 0.6667, 1.0, 0.072], ["C", 0.8333, 0.3333, 0.072], ["C", 0.0, 0.6667, 0.072], ["C", 0.0, 0.1667, 0.072], ["Si", 0.1667, 0.5, 0.1154], ["Si", 0.3333, 0.8333, 0.1154], ["Si", 0.1667, 1.0, 0.1154], ["Si", 0.3333, 0.3333, 0.1154], ["Si", 0.5, 0.6667, 0.1154], ["Si", 0.5, 0.1667, 0.1154], ["Si", 0.6667, 0.5, 0.1154], ["Si", 0.8333, 0.8333, 0.1154], ["Si", 0.6667, 1.0, 0.1154], ["Si", 0.8333, 0.3333, 0.1154], ["Si", 0.0, 0.6667, 0.1154], ["Si", 0.0, 0.1667, 0.1154], ["C", 0.1667, 0.6667, 0.1299], ["C", 0.3333, 0.0, 0.1299], ["C", 0.1667, 0.1667, 0.1299], ["C", 0.3333, 0.5, 0.1299], ["C", 0.5, 0.8333, 0.1299], ["C", 0.5, 0.3333, 0.1299], ["C", 0.6667, 0.6667, 0.1299], ["C", 0.8333, 0.0, 0.1299], ["C", 0.6667, 0.1667, 0.1299], ["C", 0.8333, 0.5, 0.1299], ["C", 0.0, 0.8333, 0.1299], ["C", 0.0, 0.3333, 0.1299], ["Si", 0.1667, 0.6667, 0.1732], ["Si", 0.3333, 0.0, 0.1732], ["Si", 0.1667, 0.1667, 0.1732], ["Si", 0.3333, 0.5, 0.1732], ["Si", 0.5, 0.8333, 0.1732], ["Si", 0.5, 0.3333, 0.1732], ["Si", 0.6667, 0.6667, 0.1732], ["Si", 0.8333, 0.0, 0.1732], ["Si", 0.6667, 0.1667, 0.1732], ["Si", 0.8333, 0.5, 0.1732], ["Si", 0.0, 0.8333, 0.1732], ["Si", 0.0, 0.3333, 0.1732], ["C", 1.0, 0.5, 0.1875], ["C", 0.1667, 0.8333, 0.1875], ["C", 0.0, 0.0, 0.1875], ["C", 0.1667, 0.3333, 0.1875], ["C", 0.3333, 0.6667, 0.1875], ["C", 0.3333, 0.1667, 0.1875], ["C", 0.5, 0.5, 0.1875], ["C", 0.6667, 0.8333, 0.1875], ["C", 0.5, 1.0, 0.1875], ["C", 0.6667, 0.3333, 0.1875], ["C", 0.8333, 0.6667, 0.1875], ["C", 0.8333, 0.1667, 0.1875], ["Si", 1.0, 0.5, 0.2309], ["Si", 0.1667, 0.8333, 0.2309], ["Si", 0.0, 0.0, 0.2309], ["Si", 0.1667, 0.3333, 0.2309], ["Si", 0.3333, 0.6667, 0.2309], ["Si", 0.3333, 0.1667, 0.2309], ["Si", 0.5, 0.5, 0.2309], ["Si", 0.6667, 0.8333, 0.2309], ["Si", 0.5, 1.0, 0.2309], ["Si", 0.6667, 0.3333, 0.2309], ["Si", 0.8333, 0.6667, 0.2309], ["Si", 0.8333, 0.1667, 0.2309], ["C", 0.1667, 0.6667, 0.2453], ["C", 0.3333, 0.0, 0.2453], ["C", 0.1667, 0.1667, 0.2453], ["C", 0.3333, 0.5, 0.2453], ["C", 0.5, 0.8333, 0.2453], ["C", 0.5, 0.3333, 0.2453], ["C", 0.6667, 0.6667, 0.2453], ["C", 0.8333, 0.0, 0.2453], ["C", 0.6667, 0.1667, 0.2453], ["C", 0.8333, 0.5, 0.2453], ["C", 0.0, 0.8333, 0.2453], ["C", 0.0, 0.3333, 0.2453], ["H", 0.1667, 0.6667, 0.2699], ["H", 0.3333, 0.0, 0.2699], ["H", 0.1667, 0.1667, 0.2699], ["H", 0.3333, 0.5, 0.2699], ["H", 0.5, 0.8333, 0.2699], ["H", 0.5, 0.3333, 0.2699], ["H", 0.6667, 0.6667, 0.2699], ["H", 0.8333, 0.0, 0.2699], ["H", 0.6667, 0.1667, 0.2699], ["H", 0.8333, 0.5, 0.2699], ["H", 0.0, 0.8333, 0.2699], ["H", 0.0, 0.3333, 0.2699], ["O", 0.9605, 0.2629, 0.7169], ["O", 0.5161, 0.8976, 0.8955], ["O", 0.6802, 0.7045, 0.7789], ["Zr", 0.0192, 0.6978, 0.6992], ["O", 0.3008, 0.0096, 0.8317], ["O", 0.8323, 0.6684, 0.6667], ["O", 0.3422, 0.3577, 0.7263], ["O", 0.1672, 0.841, 0.9634], ["O", 0.8843, 0.7499, 0.7244], ["O", 0.028, 0.0473, 0.7324], ["O", 0.842, 0.2113, 0.8349], ["Zr", 0.2623, 0.6988, 0.7518], ["O", 0.1818, 0.7039, 0.7936], ["O", 0.4904, 0.6625, 0.7181], ["Zr", 0.1187, 0.8359, 0.8155], ["O", 0.836, 0.1474, 0.9019], ["Sn", 0.8538, 0.4723, 0.7675], ["Zr", 0.9342, 0.9559, 0.8688], ["O", 0.3522, 0.1982, 0.6655], ["O", 0.8446, 0.0272, 0.7887], ["O", 0.1883, 0.2646, 0.7808], ["O", 0.97, 0.3863, 0.7808], ["Zr", 0.3773, 0.9388, 0.8684], ["O", 0.6913, 0.5147, 0.9165], ["Zr", 0.542, 0.877, 0.6981], ["Zr", 0.6979, 0.6885, 0.6991], ["O", 0.9036, 0.6657, 0.7917], ["O", 0.9197, 0.5074, 0.7244], ["O", 0.3645, 0.6079, 0.7817], ["Zr", 0.6504, 0.0183, 0.9288], ["O", 0.9874, 0.5099, 0.9609], ["O", 0.1426, 0.3748, 0.9055], ["Zr", 0.4834, 0.215, 0.8196], ["O", 0.9066, 0.4613, 0.8908], ["O", 0.3405, 0.1647, 0.9606], ["Zr", 0.2842, 0.6299, 0.8257], ["O", 0.0846, 0.9513, 0.7813], ["O", 0.443, 0.8816, 0.7388], ["Zr", 0.7684, 0.28, 0.8704], ["O", 0.5027, 0.6495, 0.9133], ["Sn", 0.6806, 0.6863, 0.9357], ["O", 0.5651, 0.1073, 0.8491], ["Zr", 0.9092, 0.5781, 0.9258], ["O", 0.3226, 0.6408, 0.9621], ["O", 0.54, 0.426, 0.7931], ["O", 0.9672, 0.8198, 0.8442], ["Zr", 0.8256, 0.3143, 0.6984], ["O", 0.1558, 0.7867, 0.7328], ["O", 0.9894, 0.0071, 0.666], ["O", 0.355, 0.6708, 0.6667], ["O", 0.0158, 0.0209, 0.9612], ["O", 0.8362, 0.1711, 0.6643], ["Zr", 0.1547, 0.9671, 0.9314], ["O", 0.8316, 0.6776, 0.963], ["O", 0.1529, 0.8219, 0.666], ["Zr", 0.2444, 0.3299, 0.8653], ["O", 0.6633, 0.3004, 0.7306], ["O", 0.5061, 0.5019, 0.6682], ["O", 0.7515, 0.9294, 0.8494], ["O", 0.3794, 0.1274, 0.7218], ["Zr", 0.5172, 0.2967, 0.9283], ["Zr", 0.4938, 0.5387, 0.7614], ["Zr", 0.8806, 0.8752, 0.7621], ["O", 0.1673, 0.3303, 0.9632], ["O", 0.9797, 0.4972, 0.6677], ["O", 0.4874, 0.8292, 0.833], ["O", 0.3912, 0.14, 0.7779], ["O", 0.6608, 0.6423, 0.853], ["O", 0.3727, 0.5671, 0.8608], ["Zr", 0.528, 0.1001, 0.7476], ["O", 0.3868, 0.2917, 0.8458], ["Sn", 0.681, 0.0173, 0.8182], ["Zr", 0.571, 0.7498, 0.8709], ["O", 0.6177, 0.5121, 0.7253], ["O", 0.5184, 0.0081, 0.962], ["Zr", 0.226, 0.1429, 0.7531], ["O", 0.5011, 0.5037, 0.9623], ["O", 0.3182, 0.0249, 0.9022], ["O", 0.6691, 0.8341, 0.6659], ["O", 0.61, 0.1113, 0.7894], ["Zr", 0.0167, 0.2475, 0.804], ["Zr", 0.9045, 0.0724, 0.6996], ["O", 0.4935, 0.9772, 0.6655], ["O", 0.0079, 0.7829, 0.9106], ["Zr", 0.2989, 0.4885, 0.6954], ["Zr", 0.0066, 0.1932, 0.9305], ["O", 0.0642, 0.1464, 0.8453], ["O", 0.7655, 0.8487, 0.9038], ["O", 0.1681, 0.3411, 0.6653], ["O", 0.6617, 0.3282, 0.6674], ["O", 0.077, 0.0841, 0.9039], ["O", 0.6752, 0.0834, 0.7128], ["O", 0.62, 0.2022, 0.9075], ["O", 0.8349, 0.1556, 0.9616], ["Zr", 0.4954, 0.3131, 0.6987], ["Zr", 0.7146, 0.5738, 0.8185], ["O", 0.1905, 0.5464, 0.7212], ["O", 0.3728, 0.3491, 0.9085], ["O", 0.7458, 0.8847, 0.7217], ["O", 0.1505, 0.4141, 0.8323], ["O", 0.2136, 0.7474, 0.852], ["Zr", 0.3213, 0.4922, 0.9325], ["O", 0.6574, 0.3378, 0.9633], ["O", 0.7025, 0.3887, 0.8359], ["O", 0.6668, 0.8421, 0.9615]]}, "definitions": "The barrier for holes is the channel's valence edge less the insulator's, and that for electrons is the insulator's conduction edge less the channel's. By our own rule, the glass's valence edge passes over one filled level for every 20 anions, which in oxides usually puts it 0.2 to 0.7 eV under the highest, and with nitrogen can put it further. Its conduction edge passes over up to as many empty levels that are spread over fewer than ten atoms.", "run_times": ["r²SCAN and HSE06 on the channel's crystal (8 atoms): 8 s on 16 vCPUs (Intel Xeon).", "melt, quench and vibrations of the glass with PET-MAD, 6 runs (99 atoms): 1,696 to 2,419 s each on 4 vCPUs (AMD EPYC).", "r²SCAN relaxation of the glass in the DFT code, 6 runs (99 atoms): 115 to 508 s each on 16 vCPUs (AMD EPYC, Intel Xeon).", "levels of the glass in the DFT code, once with HSE06 and twice with dielectric-dependent PBE0, 6 runs (99 atoms): 220 to 436 s each on 16 vCPUs (AMD EPYC, Intel Xeon).", "melt and quench of the insulator on the channel with PET-MAD, 10 runs (273 atoms): 1,148 to 1,526 s each on 16 vCPUs (AMD EPYC).", "r²SCAN relaxation of the stack in the DFT code, 10 runs (369 atoms): 301 to 759 s each on 16 vCPUs (Intel Xeon)."]}